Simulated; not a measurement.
{"formula": "Sr3SeO6", "space_group": "Cc", "property": "electric field gradients and quadrupole couplings", "method": {"name": "r²SCAN", "program": "dft", "known_error": "In our tests on 74 crystals, 83 quadrupole couplings of various elements lay typically 10% from the measured ones, and within 25% four times in five, though small ones can be far off."}, "notes": ["The gradients are for atoms at rest. Vzz is the tensor's principal value of largest size. A coupling is the size of eQVzz/h, for the isotope's tabulated quadrupole moment Q (Stone, IAEA, INDC(NDS)-0833, 2021). A site's number counts its element's sites in the structure's order.", "The remaining notes are on the crystal's structure and ground state.", "The gap in r²SCAN is typically 20 to 30% too narrow, by our tests."], "caution": "Some of these results are doubtful; see the notes after them.", "values": {"sites": {"Sr1": {"Vzz_1e21_V_per_m2": 3.91, "asymmetry": 0.92, "isotope": "87Sr", "quadrupole_coupling_size_MHz": 28.8, "highest_NQR_line_MHz": 4.46}, "Sr2": {"Vzz_1e21_V_per_m2": 4.43, "asymmetry": 0.8, "isotope": "87Sr", "quadrupole_coupling_size_MHz": 32.7, "highest_NQR_line_MHz": 5.15}, "Sr3": {"Vzz_1e21_V_per_m2": 4.95, "asymmetry": 0.79, "isotope": "87Sr", "quadrupole_coupling_size_MHz": 36.5, "highest_NQR_line_MHz": 5.77}, "Sr4": {"Vzz_1e21_V_per_m2": -4.56, "asymmetry": 0.85, "isotope": "87Sr", "quadrupole_coupling_size_MHz": 33.6, "highest_NQR_line_MHz": 5.26}, "Sr5": {"Vzz_1e21_V_per_m2": 4.02, "asymmetry": 0.87, "isotope": "87Sr", "quadrupole_coupling_size_MHz": 29.6, "highest_NQR_line_MHz": 4.62}, "Sr6": {"Vzz_1e21_V_per_m2": -6.68, "asymmetry": 0.88, "isotope": "87Sr", "quadrupole_coupling_size_MHz": 49.3, "highest_NQR_line_MHz": 7.67}, "Sr7": {"Vzz_1e21_V_per_m2": 7.75, "asymmetry": 0.29, "isotope": "87Sr", "quadrupole_coupling_size_MHz": 57.2, "highest_NQR_line_MHz": 9.46}, "Sr8": {"Vzz_1e21_V_per_m2": 6.3, "asymmetry": 0.69, "isotope": "87Sr", "quadrupole_coupling_size_MHz": 46.4, "highest_NQR_line_MHz": 7.43}, "Sr9": {"Vzz_1e21_V_per_m2": 6.33, "asymmetry": 0.42, "isotope": "87Sr", "quadrupole_coupling_size_MHz": 46.7, "highest_NQR_line_MHz": 7.67}, "Se1": {"Vzz_1e21_V_per_m2": 3.32, "asymmetry": 0.53}, "Se2": {"Vzz_1e21_V_per_m2": -1.25, "asymmetry": 0.83}, "Se3": {"Vzz_1e21_V_per_m2": 2.28, "asymmetry": 0.74}, "O1": {"Vzz_1e21_V_per_m2": 15.0, "asymmetry": 0.09, "Vzz_axis": "towards a neighbouring Se", "isotope": "17O", "quadrupole_coupling_size_MHz": 9.27, "highest_NQR_line_MHz": 2.78}, "O2": {"Vzz_1e21_V_per_m2": 14.1, "asymmetry": 0.15, "Vzz_axis": "towards a neighbouring Se", "isotope": "17O", "quadrupole_coupling_size_MHz": 8.72, "highest_NQR_line_MHz": 2.6}, "O3": {"Vzz_1e21_V_per_m2": 13.6, "asymmetry": 0.13, "Vzz_axis": "towards a neighbouring Se", "isotope": "17O", "quadrupole_coupling_size_MHz": 8.43, "highest_NQR_line_MHz": 2.52}, "O4": {"Vzz_1e21_V_per_m2": 14.5, "asymmetry": 0.06, "Vzz_axis": "towards a neighbouring Se", "isotope": "17O", "quadrupole_coupling_size_MHz": 8.96, "highest_NQR_line_MHz": 2.69}, "O5": {"Vzz_1e21_V_per_m2": 15.2, "asymmetry": 0.04, "Vzz_axis": "towards a neighbouring Se", "isotope": "17O", "quadrupole_coupling_size_MHz": 9.38, "highest_NQR_line_MHz": 2.81}, "O6": {"Vzz_1e21_V_per_m2": 13.0, "asymmetry": 0.02, "Vzz_axis": "towards a neighbouring Se", "isotope": "17O", "quadrupole_coupling_size_MHz": 8.06, "highest_NQR_line_MHz": 2.42}, "O7": {"Vzz_1e21_V_per_m2": 14.9, "asymmetry": 0.08, "Vzz_axis": "towards a neighbouring Se", "isotope": "17O", "quadrupole_coupling_size_MHz": 9.2, "highest_NQR_line_MHz": 2.76}, "O8": {"Vzz_1e21_V_per_m2": 14.1, "asymmetry": 0.01, "Vzz_axis": "towards a neighbouring Se", "isotope": "17O", "quadrupole_coupling_size_MHz": 8.72, "highest_NQR_line_MHz": 2.62}, "O9": {"Vzz_1e21_V_per_m2": 14.3, "asymmetry": 0.14, "Vzz_axis": "towards a neighbouring Se", "isotope": "17O", "quadrupole_coupling_size_MHz": 8.88, "highest_NQR_line_MHz": 2.65}, "O10": {"Vzz_1e21_V_per_m2": 13.9, "asymmetry": 0.08, "Vzz_axis": "towards a neighbouring Se", "isotope": "17O", "quadrupole_coupling_size_MHz": 8.63, "highest_NQR_line_MHz": 2.59}, "O11": {"Vzz_1e21_V_per_m2": 14.0, "asymmetry": 0.15, "Vzz_axis": "towards a neighbouring Se", "isotope": "17O", "quadrupole_coupling_size_MHz": 8.68, "highest_NQR_line_MHz": 2.59}, "O12": {"Vzz_1e21_V_per_m2": 13.2, "asymmetry": 0.06, "Vzz_axis": "towards a neighbouring Se", "isotope": "17O", "quadrupole_coupling_size_MHz": 8.16, "highest_NQR_line_MHz": 2.45}, "O13": {"Vzz_1e21_V_per_m2": 12.3, "asymmetry": 0.05, "Vzz_axis": "towards a neighbouring Se", "isotope": "17O", "quadrupole_coupling_size_MHz": 7.62, "highest_NQR_line_MHz": 2.28}, "O14": {"Vzz_1e21_V_per_m2": 15.2, "asymmetry": 0.08, "Vzz_axis": "towards a neighbouring Se", "isotope": "17O", "quadrupole_coupling_size_MHz": 9.39, "highest_NQR_line_MHz": 2.81}, "O15": {"Vzz_1e21_V_per_m2": 12.6, "asymmetry": 0.02, "Vzz_axis": "towards a neighbouring Se", "isotope": "17O", "quadrupole_coupling_size_MHz": 7.81, "highest_NQR_line_MHz": 2.34}, "O16": {"Vzz_1e21_V_per_m2": 13.3, "asymmetry": 0.02, "Vzz_axis": "towards a neighbouring Se", "isotope": "17O", "quadrupole_coupling_size_MHz": 8.24, "highest_NQR_line_MHz": 2.47}, "O17": {"Vzz_1e21_V_per_m2": 14.0, "asymmetry": 0.01, "Vzz_axis": "towards a neighbouring Se", "isotope": "17O", "quadrupole_coupling_size_MHz": 8.65, "highest_NQR_line_MHz": 2.6}, "O18": {"Vzz_1e21_V_per_m2": 13.5, "asymmetry": 0.05, "Vzz_axis": "towards a neighbouring Se", "isotope": "17O", "quadrupole_coupling_size_MHz": 8.34, "highest_NQR_line_MHz": 2.5}}}, "structure": {"cell": {"a": 9.879, "b": 17.402, "c": 9.89, "beta": 108.12}, "sites": [["Sr", "4a", 0, 0.0698, 0], ["Sr", "4a", 0.0479, 0.2434, 0.5323], ["Sr", "4a", 0.0541, 0.3933, 0.0281], ["Sr", "4a", 0.1051, 0.4314, 0.402], ["Sr", "4a", 0.1818, 0.0816, 0.3633], ["Sr", "4a", 0.1906, 0.2227, 0.9355], ["Sr", "4a", 0.2607, 0.0902, 0.7273], ["Sr", "4a", 0.2868, 0.4046, 0.7807], ["Sr", "4a", 0.2916, 0.2664, 0.2978], ["Se", "4a", 0.4002, 0.2534, 0.6451], ["Se", "4a", 0.4029, 0.416, 0.1432], ["Se", "4a", 0.4043, 0.0831, 0.1515], ["O", "4a", 0.0029, 0.1796, 0.2674], ["O", "4a", 0.0043, 0.2397, 0.0287], ["O", "4a", 0.0105, 0.3252, 0.2409], ["O", "4a", 0.0159, 0.087, 0.5285], ["O", "4a", 0.0265, 0.3445, 0.7601], ["O", "4a", 0.0289, 0.1447, 0.7691], ["O", "4a", 0.053, 0.4752, 0.6445], ["O", "4a", 0.2521, 0.1408, 0.1592], ["O", "4a", 0.2739, 0.0131, 0.0503], ["O", "4a", 0.2802, 0.2443, 0.7457], ["O", "4a", 0.2798, 0.4747, 0.012], ["O", "4a", 0.2824, 0.3312, 0.54], ["O", "4a", 0.2906, 0.1816, 0.5211], ["O", "4a", 0.2917, 0.4155, 0.2577], ["O", "4a", 0.3106, 0.3305, 0.0547], ["O", "4a", 0.4039, 0.0318, 0.3152], ["O", "4a", 0.404, 0.1324, 0.988], ["O", "4a", 0.4952, 0.4996, 0.2321]], "relaxed_in": "r²SCAN", "starting_structure": "a guess, made by putting other elements into another crystal's structure, and relaxing or resizing it with learned potentials"}, "ground_state": {"method": "r²SCAN", "program": "dft", "energy_above_hull_meV_per_atom": 0, "magnetic_order": "none"}, "notes_on_the_results": {"notes": ["By Löwdin's projections, O1's p orbital along the axis of Vzz holds 1.40 electrons, and the two across it 1.79 each on average; O14's p orbital along the axis of Vzz holds 1.40 electrons, and the two across it 1.79 each on average; O5's p orbital along the axis of Vzz holds 1.39 electrons, and the two across it 1.79 each on average. These counts move charge from anions to cations, so they compare only between sites with like neighbours, and to about 0.03 electron. In our tests such counts followed large changes of a gradient, but not always those of about 10%.", "Where the asymmetry is near 1, Vzz's sign and axis say little.", "The remaining notes are on the crystal's structure and ground state.", "Learned potentials relaxed some other structures of this formula and put them higher, and DFT didn't calculate them, so one may still be lower."]}, "run_times": {"this_property": ["r²SCAN single point with electric field gradients (60 atoms, 60 k-points): 87 s on 16 vCPUs (Intel Xeon).", "r²SCAN single point (60 atoms, 60 k-points): 96 s on 16 vCPUs (AMD EPYC).", "Together these used 49 vCPU-minutes."]}}